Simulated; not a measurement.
{"formula": "In2HfI2Br4", "space_group": "C2/m", "property": "relaxed structure and formation energy", "method": {"name": "r²SCAN+rVV10", "program": "our DFT code"}, "notes": ["A learned potential took the relaxation's first steps, and DFT finished it. No distortion of lower symmetry was looked for, except any that an order of spins or orbitals brings, so the crystal may be unstable against one.", "The values with spin–orbit coupling rest on a further run, with no atom moved. All the others leave it out. In our tests on six compounds, our DFT code and VASP differed by 0.01 eV per atom on average in the coupling's effect on the formation energy.", "The hull is built from a list of measured and predicted phases of these elements, in the same method. Most of those were relaxed by a learned potential and then loosely by DFT, which in a few left the potential's cell as it was.", "In our tests the cohesive energies of 22 transition metals missed by 0.4 eV per atom on average, and a compound carries its elements' errors in proportion.", "Our list of phases has no other structure of this formula, so none was compared.", "The gap of a halide in r²SCAN+rVV10 is typically 25 to 35% too narrow, by our tests.", "With spin–orbit coupling a gap in r²SCAN+rVV10 is usually too narrow, so it needn't be nearer the real one than the gap without."], "structure": {"cell": {"a": 13.531, "b": 7.341, "c": 7.408, "beta": 123.75}, "sites": [["In", "4i", 0.2458, 0, 0.7975], ["Hf", "2a", 0, 0, 0], ["I", "4i", 0.2492, 0, 0.3244], ["Br", "8j", 0.0332, 0.2481, 0.7891]], "relaxed_in": "r²SCAN+rVV10", "before_relaxation": {"source": "a calculated one from the Alexandria database", "space_group": "C2/m", "cell": {"a": 13.588, "b": 7.523, "c": 7.982, "beta": 123.33}, "sites": [["In", "4i", 0.2464, 0, 0.7859], ["Hf", "2a", 0, 0, 0], ["I", "4i", 0.2412, 0, 0.3329], ["Br", "8j", 0.0502, 0.2444, 0.8242]]}}, "values": {"formation_energy_eV_per_atom": -1.091, "energy_above_hull_meV_per_atom": 13, "cohesive_energy_eV_per_atom": 3.4, "band_gap_eV": 2.39, "gap_is_direct": false, "least_direct_gap_eV": 2.59, "density_g_per_cm3": 5.33, "volume_Å3_per_atom": 33.99, "magnetic_order": "none", "formation_energy_with_spin_orbit_eV_per_atom": -1.08, "band_gap_with_spin_orbit_eV": 2.27, "least_direct_gap_with_spin_orbit_eV": 2.51, "dimensions_of_bonding": 3, "is_polar": false, "nearest_neighbours_Å": {"Hf–Br": 2.6, "Hf–I": 2.85, "In–Br": 3.38}, "neighbours": {"In": "4 Br (2 at 3.38 and 2 at 3.40 Å) and 1 I at 3.53 Å [3 more I at 3.79 to 3.88 Å]", "Hf": "4 Br at 2.60 Å and 2 I at 2.85 Å [HfBr₄I₂ octahedron]", "I": "1 Hf at 2.85 Å and 1 In at 3.53 Å (Hf–I–In 100°)", "Br": "1 Hf at 2.60 Å and 2 In at 3.38 and 3.40 Å"}, "lowest_mixture_of_other_formulas": [{"formula": "HfBr4", "space_group": "P2/c", "share_of_atoms": 0.556, "formation_energy_eV_per_atom": -1.57, "structure_is_by_analogy": true}, {"formula": "InI", "space_group": "Cmcm", "share_of_atoms": 0.444, "formation_energy_eV_per_atom": -0.522, "structure_is_from": "the Materials Project"}], "energy_above_that_mixture_meV_per_atom": 13}, "notes_on_the_results": {"notes": ["Through its 1 I and 4 Br, In shares edges with 2 In and 1 Hf, and corners with 3 Hf. Through its 2 I and 4 Br, Hf shares edges with 2 In, and corners with 6 In.", "The formation energy is relative to fcc In, hcp Hf, solid I₂ and solid Br₂.", "No moments survive from a start with parallel spins.", "The band gap is indirect, from the zone-boundary point k = (0.5, 0.5, −0.5) to Γ. The least direct gap lies at a point near k = (0.42, 0.39, −0.34). Here k is in the reciprocal axes of the conventional cell."], "on_the_method": {"known_error": "On compounds with a large volume per atom in our tests, it missed measured formation enthalpies by 0.06 eV per atom and volumes by 1.7% on average. Its competing phases and elements may have used any of our builds. Put on one zero, their energies agreed within 0.13 meV per atom in nine of ten, but about one magnetic run in fifty ended in another state."}}, "run_times": {"relaxation_and_ground_state": ["The learned potential PET-MAD, first guess at the structure, which DFT may not use (9 atoms): 11 s on 4 vCPUs (AMD EPYC).", "Our DFT code, r²SCAN+rVV10 single point, 2 runs (9 atoms, 3×3×3 k-mesh): 9 s and 12 s (spin-polarised) on 4 vCPUs (Intel Xeon).", "Our DFT code, r²SCAN+rVV10 relaxation, 2 runs (9 atoms, 3×3×3 k-mesh): 9 s (2 steps) and 33 s (9 steps) on 4 vCPUs (Intel Xeon).", "Our DFT code, r²SCAN+rVV10 relaxation (9 atoms, 5×5×5 k-mesh, 2 steps): 16 s on 16 vCPUs (Intel Xeon).", "Our DFT code, r²SCAN+rVV10 single point with band energies, 2 runs (9 atoms, 3×3×3 k-mesh): 7 s (bands at 85 k-points) and 10 s (bands at 57 k-points) on 16 vCPUs (Intel Xeon).", "Our DFT code, r²SCAN+rVV10 single point with band energies (9 atoms, 3×3×3 k-mesh, bands at 45 k-points): 20 s on 4 vCPUs (Intel Xeon).", "Our DFT code, r²SCAN+rVV10+SOC single point with band energies, 2 runs (9 atoms, 3×3×3 k-mesh): 6 s (bands at 13 k-points) and 21 s (with a search for the band edges over many further k-points) on 16 vCPUs.", "Together these used 22 vCPU-minutes."]}}